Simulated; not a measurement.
{"series": "Responses to fields and strains: Hf0.5Zr0.5O2 with 1 Mg on cation sites and 1 anion vacancy, in a cell of 32 formula units, as a (111) film", "what_changes": "the strain", "about": "These values are gathered from the members' own records, and the series may have further members that aren't given here. A pair of members is compared in the methods that have both. The methods disagree on it if two put it in opposite orders, each by more than any stated margin, and it's otherwise too close to tell if one is within that margin. Signs are counted likewise. A percentage is null where the mean size is within the margin. Agreement between methods doesn't show that they're right.", "quantities": [{"quantity": "the polar phase's static permittivity normal to the film", "methods_and_checks": ["DFT, for one domain at 0 K, from structures that the learned potential PET-MAD proposed. Each functional has its own relaxations. Against measurements, the static permittivity of stress-free cells in r²SCAN+rVV10 had errors of −31 to +145% (8 values) in HfO2 and its alloys and −11 to +27% (6 values) in ZrO2 and its alloys."], "members": [{"member": "-3%", "r²SCAN+rVV10": 24.0, "r²SCAN": 24.9, "PBEsol": 25.4, "LDA": 23.9}, {"member": "-2%", "r²SCAN+rVV10": 23.4, "r²SCAN": 24.2, "PBEsol": 24.8, "LDA": 23.3}, {"member": "-1%", "r²SCAN+rVV10": 23.2, "r²SCAN": 23.9, "PBEsol": 24.5, "LDA": 23.1}, {"member": "0%", "r²SCAN+rVV10": 23.2, "r²SCAN": 23.9, "PBEsol": 24.5, "LDA": 23.2}, {"member": "1%", "r²SCAN+rVV10": 23.5, "r²SCAN": 24.1, "PBEsol": 24.8, "LDA": 23.6}, {"member": "2%", "r²SCAN+rVV10": 24.4, "r²SCAN": 24.8, "PBEsol": 25.7, "LDA": 25.6}, {"member": "3%", "r²SCAN+rVV10": 26.4, "r²SCAN": 26.8, "PBEsol": 28.5, "LDA": 26.9}], "agreement": {"margin": 0.3, "all methods": {"on_each_member's_sign": {"agree": 7, "disagree": 0}, "on_each_pair's_order": {"agree": 13, "disagree": 0, "too_close_to_tell": 8}}, "r²SCAN against r²SCAN+rVV10": {"on_each_member's_sign": {"agree": 7, "disagree": 0}, "on_each_pair's_order": {"agree": 14, "disagree": 0, "too_close_to_tell": 7}, "mean_difference": 0.643, "mean_absolute_difference_as_percent_of_the_mean_size": 2.7, "mean_absolute_difference_in_changes_between_members_as_percent_of_their_mean_size": 19.0}, "PBEsol against r²SCAN+rVV10": {"on_each_member's_sign": {"agree": 7, "disagree": 0}, "on_each_pair's_order": {"agree": 14, "disagree": 0, "too_close_to_tell": 7}, "mean_difference": 1.44, "mean_absolute_difference_as_percent_of_the_mean_size": 6.0, "mean_absolute_difference_in_changes_between_members_as_percent_of_their_mean_size": 21.4}, "LDA against r²SCAN+rVV10": {"on_each_member's_sign": {"agree": 7, "disagree": 0}, "on_each_pair's_order": {"agree": 14, "disagree": 0, "too_close_to_tell": 7}, "mean_difference": 0.214, "mean_absolute_difference_as_percent_of_the_mean_size": 1.2, "mean_absolute_difference_in_changes_between_members_as_percent_of_their_mean_size": 42.1}}}, {"quantity": "the polar phase's e33, in C/m²", "methods_and_checks": ["DFT, for one domain at 0 K, from structures that the learned potential PET-MAD proposed. Each functional has its own relaxations. Signs are for an axis along the polarisation, as counted from the fluorite structure. This quantity wasn't checked against measurements in HfO2 or ZrO2."], "members": [{"member": "-3%", "r²SCAN+rVV10": -2.23, "r²SCAN": -1.95, "PBEsol": -2.13, "LDA": -2.52}, {"member": "-2%", "r²SCAN+rVV10": -1.8, "r²SCAN": -1.58, "PBEsol": -1.71, "LDA": -2.0}, {"member": "-1%", "r²SCAN+rVV10": -1.53, "r²SCAN": -1.36, "PBEsol": -1.45, "LDA": -1.68}, {"member": "0%", "r²SCAN+rVV10": -1.36, "r²SCAN": -1.23, "PBEsol": -1.29, "LDA": -1.46}, {"member": "1%", "r²SCAN+rVV10": -1.26, "r²SCAN": -1.19, "PBEsol": -1.19, "LDA": -1.3}, {"member": "2%", "r²SCAN+rVV10": -1.22, "r²SCAN": -1.27, "PBEsol": -1.17, "LDA": -1.12}, {"member": "3%", "r²SCAN+rVV10": -1.32, "r²SCAN": -1.75, "PBEsol": -1.24, "LDA": -1.13}], "agreement": {"margin": 0.015, "all methods": {"on_each_member's_sign": {"agree": 7, "disagree": 0}, "on_each_pair's_order": {"agree": 14, "disagree": 6, "too_close_to_tell": 1}}, "r²SCAN against r²SCAN+rVV10": {"on_each_member's_sign": {"agree": 7, "disagree": 0}, "on_each_pair's_order": {"agree": 16, "disagree": 5}, "mean_difference": 0.0557, "mean_absolute_difference_as_percent_of_the_mean_size": 12.6, "mean_absolute_difference_in_changes_between_members_as_percent_of_their_mean_size": 64.1}, "PBEsol against r²SCAN+rVV10": {"on_each_member's_sign": {"agree": 7, "disagree": 0}, "on_each_pair's_order": {"agree": 21, "disagree": 0}, "mean_difference": 0.0771, "mean_absolute_difference_as_percent_of_the_mean_size": 5.0, "mean_absolute_difference_in_changes_between_members_as_percent_of_their_mean_size": 4.6}, "LDA against r²SCAN+rVV10": {"on_each_member's_sign": {"agree": 7, "disagree": 0}, "on_each_pair's_order": {"agree": 19, "disagree": 1, "too_close_to_tell": 1}, "mean_difference": -0.07, "mean_absolute_difference_as_percent_of_the_mean_size": 10.0, "mean_absolute_difference_in_changes_between_members_as_percent_of_their_mean_size": 49.8}}}, {"quantity": "the polar phase's d33 with its plane clamped, in pm/V", "methods_and_checks": ["DFT, for one domain at 0 K, from structures that the learned potential PET-MAD proposed. Each functional has its own relaxations. Signs are for an axis along the polarisation, as counted from the fluorite structure. This quantity wasn't checked against measurements in HfO2 or ZrO2."], "members": [{"member": "-3%", "r²SCAN+rVV10": -4.34, "r²SCAN": -4.85, "PBEsol": -4.4, "LDA": -3.99}, {"member": "-2%", "r²SCAN+rVV10": -3.2, "r²SCAN": -3.55, "PBEsol": -3.19, "LDA": -2.82}, {"member": "-1%", "r²SCAN+rVV10": -2.47, "r²SCAN": -2.79, "PBEsol": -2.42, "LDA": -2.05}, {"member": "0%", "r²SCAN+rVV10": -1.82, "r²SCAN": -2.18, "PBEsol": -1.75, "LDA": -1.31}, {"member": "1%", "r²SCAN+rVV10": -1.04, "r²SCAN": -1.51, "PBEsol": -0.95, "LDA": -0.27}, {"member": "2%", "r²SCAN+rVV10": 0.47, "r²SCAN": -0.37, "PBEsol": 0.59, "LDA": 2.88}, {"member": "3%", "r²SCAN+rVV10": 3.42, "r²SCAN": 2.18, "PBEsol": 5.06, "LDA": 4.28}], "agreement": {"margin": 0.05, "all methods": {"on_each_member's_sign": {"agree": 6, "disagree": 1}, "on_each_pair's_order": {"agree": 21, "disagree": 0}}, "r²SCAN against r²SCAN+rVV10": {"on_each_member's_sign": {"agree": 6, "disagree": 1}, "on_each_pair's_order": {"agree": 21, "disagree": 0}, "mean_difference": -0.584, "mean_absolute_difference_as_percent_of_the_mean_size": 24.4, "mean_absolute_difference_in_changes_between_members_as_percent_of_their_mean_size": 12.1}, "PBEsol against r²SCAN+rVV10": {"on_each_member's_sign": {"agree": 7, "disagree": 0}, "on_each_pair's_order": {"agree": 21, "disagree": 0}, "mean_difference": 0.274, "mean_absolute_difference_as_percent_of_the_mean_size": 12.2, "mean_absolute_difference_in_changes_between_members_as_percent_of_their_mean_size": 16.7}, "LDA against r²SCAN+rVV10": {"on_each_member's_sign": {"agree": 7, "disagree": 0}, "on_each_pair's_order": {"agree": 21, "disagree": 0}, "mean_difference": 0.814, "mean_absolute_difference_as_percent_of_the_mean_size": 34.0, "mean_absolute_difference_in_changes_between_members_as_percent_of_their_mean_size": 23.4}}}, {"quantity": "the tetragonal phase's static permittivity normal to the film, with its fourfold axis at about 55° to the film's normal", "methods_and_checks": ["DFT, for one domain at 0 K, from structures that the learned potential PET-MAD proposed. Each functional has its own relaxations. Against measurements, the static permittivity of stress-free cells in r²SCAN+rVV10 had errors of −31 to +145% (8 values) in HfO2 and its alloys and −11 to +27% (6 values) in ZrO2 and its alloys."], "members": [{"member": "-3%", "note": "In every method the tetragonal cell has distorted with the cell's own period, and only 4 to 52% of the Hf and Zr that could have eight bonds keep them. That can halve its permittivity.", "r²SCAN+rVV10": 24.0, "r²SCAN": 19.9, "PBEsol": 20.3, "LDA": 30.1}, {"member": "-2%", "note": "In every method the tetragonal cell has distorted with the cell's own period, and only 48 to 59% of the Hf and Zr that could have eight bonds keep them. That can halve its permittivity.", "r²SCAN+rVV10": 32.1, "r²SCAN": 32.5, "PBEsol": 32.1, "LDA": 37.2}, {"member": "-1%", "note": "In every method the tetragonal cell has distorted with the cell's own period, and only 52 to 70% of the Hf and Zr that could have eight bonds keep them. That can halve its permittivity.", "r²SCAN+rVV10": 37.6, "r²SCAN": 36.8, "PBEsol": 38.5, "LDA": 55.1}, {"member": "0%", "r²SCAN+rVV10": 61.3, "r²SCAN": 77.2, "PBEsol": 64.4, "LDA": 44.9}, {"member": "1%", "note": "In every method the tetragonal cell has distorted with the cell's own period, and only 48 to 70% of the Hf and Zr that could have eight bonds keep them. That can halve its permittivity.", "r²SCAN+rVV10": 32.5, "r²SCAN": 33.6, "PBEsol": 33.3, "LDA": 31.3}, {"member": "2%", "note": "In every method the tetragonal cell has distorted with the cell's own period, and only 29 to 37% of the Hf and Zr that could have eight bonds keep them. That can halve its permittivity.", "r²SCAN+rVV10": 27.0, "r²SCAN": 27.6, "PBEsol": 28.3, "LDA": 26.4}, {"member": "3%", "note": "In every method the tetragonal cell has distorted with the cell's own period, and only 22 to 33% of the Hf and Zr that could have eight bonds keep them. That can halve its permittivity.", "r²SCAN+rVV10": 24.5, "r²SCAN": 29.4, "PBEsol": 25.9, "LDA": 23.5}], "agreement": {"margin": 0.4, "all methods": {"on_each_member's_sign": {"agree": 7, "disagree": 0}, "on_each_pair's_order": {"agree": 16, "disagree": 5}}, "r²SCAN against r²SCAN+rVV10": {"on_each_member's_sign": {"agree": 7, "disagree": 0}, "on_each_pair's_order": {"agree": 19, "disagree": 1, "too_close_to_tell": 1}, "mean_difference": 2.57, "mean_absolute_difference_as_percent_of_the_mean_size": 11.6, "mean_absolute_difference_in_changes_between_members_as_percent_of_their_mean_size": 50.2}, "PBEsol against r²SCAN+rVV10": {"on_each_member's_sign": {"agree": 7, "disagree": 0}, "on_each_pair's_order": {"agree": 20, "disagree": 0, "too_close_to_tell": 1}, "mean_difference": 0.543, "mean_absolute_difference_as_percent_of_the_mean_size": 4.7, "mean_absolute_difference_in_changes_between_members_as_percent_of_their_mean_size": 16.5}, "LDA against r²SCAN+rVV10": {"on_each_member's_sign": {"agree": 7, "disagree": 0}, "on_each_pair's_order": {"agree": 17, "disagree": 3, "too_close_to_tell": 1}, "mean_difference": 1.36, "mean_absolute_difference_as_percent_of_the_mean_size": 20.0, "mean_absolute_difference_in_changes_between_members_as_percent_of_their_mean_size": 85.2}}}, {"quantity": "the monoclinic phase's static permittivity normal to the film, with its long axis (when stress-free) at about 55° to the film's normal, its twofold axis at about 55° to the film's normal and the normal within its acute angle", "methods_and_checks": ["DFT, for one domain at 0 K, from structures that the learned potential PET-MAD proposed. Each functional has its own relaxations. Against measurements, the static permittivity of stress-free cells in r²SCAN+rVV10 had errors of −31 to +145% (8 values) in HfO2 and its alloys and −11 to +27% (6 values) in ZrO2 and its alloys."], "members": [{"member": "-2%", "note": "In every method the monoclinic cell lies 36 to 43% of the way from the pure phase to the tetragonal phase, so its permittivity can be far from an undistorted one's.", "r²SCAN+rVV10": 21.3, "r²SCAN": 20.8, "PBEsol": 21.5}, {"member": "-1%", "note": "In every method the monoclinic cell lies 32 to 40% of the way from the pure phase to the tetragonal phase, so its permittivity can be far from an undistorted one's.", "r²SCAN+rVV10": 21.5, "r²SCAN": 21.2, "PBEsol": 21.7, "LDA": 22.2}, {"member": "0%", "note": "In every method the monoclinic cell lies 30 to 36% of the way from the pure phase to the tetragonal phase, so its permittivity can be far from an undistorted one's.", "r²SCAN+rVV10": 22.6, "r²SCAN": 22.0, "PBEsol": 22.3, "LDA": 23.0}], "agreement": {"margin": 0.2, "all methods": {"on_each_member's_sign": {"agree": 3, "disagree": 0}, "on_each_pair's_order": {"agree": 2, "disagree": 0, "too_close_to_tell": 1}}, "r²SCAN against r²SCAN+rVV10": {"on_each_member's_sign": {"agree": 3, "disagree": 0}, "on_each_pair's_order": {"agree": 2, "disagree": 0, "too_close_to_tell": 1}, "mean_difference": -0.467, "mean_absolute_difference_as_percent_of_the_mean_size": 2.1, "mean_absolute_difference_in_changes_between_members_as_percent_of_their_mean_size": 23.1}, "PBEsol against r²SCAN+rVV10": {"on_each_member's_sign": {"agree": 3, "disagree": 0}, "on_each_pair's_order": {"agree": 2, "disagree": 0, "too_close_to_tell": 1}, "mean_difference": 0.0333, "mean_absolute_difference_as_percent_of_the_mean_size": 1.1, "mean_absolute_difference_in_changes_between_members_as_percent_of_their_mean_size": 38.5}, "LDA against r²SCAN+rVV10": {"on_each_member's_sign": {"agree": 2, "disagree": 0}, "on_each_pair's_order": {"agree": 1, "disagree": 0}, "mean_difference": 0.55, "mean_absolute_difference_as_percent_of_the_mean_size": 2.5, "mean_absolute_difference_in_changes_between_members_as_percent_of_their_mean_size": 27.3}}}, {"quantity": "the monoclinic phase's static permittivity normal to the film, with its long axis (when stress-free) at about 55° to the film's normal, its twofold axis at about 55° to the film's normal and the normal within its obtuse angle", "methods_and_checks": ["DFT, for one domain at 0 K, from structures that the learned potential PET-MAD proposed. Each functional has its own relaxations. Against measurements, the static permittivity of stress-free cells in r²SCAN+rVV10 had errors of −31 to +145% (8 values) in HfO2 and its alloys and −11 to +27% (6 values) in ZrO2 and its alloys."], "members": [{"member": "1%", "r²SCAN+rVV10": 21.0, "r²SCAN": 21.4, "PBEsol": 21.7, "LDA": 20.6}, {"member": "2%", "r²SCAN+rVV10": 20.5, "r²SCAN": 20.9, "PBEsol": 21.3, "LDA": 20.2}, {"member": "3%", "r²SCAN+rVV10": 20.1, "r²SCAN": 20.5, "PBEsol": 21.0, "LDA": 19.9}], "agreement": {"margin": 0.2, "all methods": {"on_each_member's_sign": {"agree": 3, "disagree": 0}, "on_each_pair's_order": {"agree": 3, "disagree": 0}}, "r²SCAN against r²SCAN+rVV10": {"on_each_member's_sign": {"agree": 3, "disagree": 0}, "on_each_pair's_order": {"agree": 3, "disagree": 0}, "mean_difference": 0.4, "mean_absolute_difference_as_percent_of_the_mean_size": 1.9, "mean_absolute_difference_in_changes_between_members_as_percent_of_their_mean_size": 0.0}, "PBEsol against r²SCAN+rVV10": {"on_each_member's_sign": {"agree": 3, "disagree": 0}, "on_each_pair's_order": {"agree": 3, "disagree": 0}, "mean_difference": 0.8, "mean_absolute_difference_as_percent_of_the_mean_size": 3.9, "mean_absolute_difference_in_changes_between_members_as_percent_of_their_mean_size": 22.2}, "LDA against r²SCAN+rVV10": {"on_each_member's_sign": {"agree": 3, "disagree": 0}, "on_each_pair's_order": {"agree": 3, "disagree": 0}, "mean_difference": -0.3, "mean_absolute_difference_as_percent_of_the_mean_size": 1.5, "mean_absolute_difference_in_changes_between_members_as_percent_of_their_mean_size": 22.2}}}]}